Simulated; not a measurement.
{"formula": "RbNa2SbO4", "space_group": "I-42m", "property": "spin–orbit splittings at the band edges", "method": {"name": "r²SCAN with spin–orbit coupling", "program": "dft", "known_error": "In our tests on 11 semiconductors with no atom heavier than tellurium, r²SCAN's split-off energies were typically 5% under the measured ones (in Carrier and Wei, arXiv:cond-mat/0403409), while its gaps are usually too narrow, and its spin splittings have had only one test against measurement (Sakano et al., arXiv:1205.3005)."}, "notes": ["The bands, and so the gap, were made self-consistent with spin–orbit coupling, with no atom moved.", "Coordinates of k are in the reciprocal axes of the conventional cell.", "The remaining notes are on the crystal's structure and ground state.", "The gap in r²SCAN is typically 20 to 30% too narrow, by our tests."], "values": {"r²SCAN_gap_without_the_coupling_eV": 3.35, "r²SCAN_gap_with_the_coupling_eV": 3.35, "valence_top_at": "zone-boundary point k = (0.5, 0.5, 0)", "conduction_bottom_at": "Γ", "valence_spin_splitting_meV": 0, "valence_spin_splitting_coefficient_α_eV_Å": "under 0.05", "conduction_spin_splitting_meV": 0, "conduction_spin_splitting_coefficient_α_eV_Å": "under 0.05"}, "structure": {"cell": {"a": 5.951, "c": 7.659}, "sites": [["Rb", "2a", 0, 0, 0], ["Na", "4d", 0, 0.5, 0.25], ["Sb", "2b", 0, 0, 0.5], ["O", "8i", 0.1842, 0.1842, 0.3596]], "relaxed_in": "r²SCAN", "starting_structure": "a calculated one, made by putting other elements into a structure from the Materials Project or the Crystallography Open Database and relaxing it with the learned potential PET-OMat"}, "ground_state": {"method": "r²SCAN", "program": "dft", "energy_above_hull_meV_per_atom": 48, "magnetic_order": "none"}, "notes_on_the_results": {"notes": ["Without the coupling, neither edge is a threefold level that lies clear of the other bands, so no split-off energy is given.", "Spins at the valence edge: the band's two branches lie within 1 meV of each other. Near the zone-boundary point k = (0.5, 0.5, 0) they have no splitting that is linear in k, or one with a coefficient under 0.05 eV Å. The fit gives about 0.006, which is too small to be resolved here.", "Spins at the conduction edge: the band's two branches lie within 1 meV of each other. Near Γ they have no splitting that is linear in k, or one with a coefficient under 0.05 eV Å."]}, "run_times": {"this_property": ["r²SCAN+SOC single point with band energies (8 atoms, 75 k-points, with a search for the band edges over many further k-points): 23 s on 16 vCPUs (Intel Xeon)."]}}